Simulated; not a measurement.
{"formula": "ScFe4P12", "space_group": "Im-3", "property": "electric field gradients and quadrupole couplings", "method": {"name": "r²SCAN", "program": "dft", "known_error": "In our tests on 74 crystals, 83 quadrupole couplings of various elements lay typically 10% from the measured ones, and within 25% four times in five, though small ones can be far off."}, "notes": ["The gradients are for atoms at rest. Vzz is the tensor's principal value of largest size.", "The remaining notes are on the crystal's structure and ground state.", "r²SCAN puts the magnetic metals Cr, Fe and Co too low in energy beside many of their compounds, so one that has been made can seem unstable, most of all where that element is among its competing phases."], "caution": "Some of these results are doubtful; see the notes after them.", "values": {"sites": {"Sc": {"Vzz_1e21_V_per_m2": 0.0}, "Fe": {"Vzz_1e21_V_per_m2": 5.13, "asymmetry": 0.0, "Vzz_axis": "along ⟨111⟩"}, "P": {"Vzz_1e21_V_per_m2": -5.46, "asymmetry": 0.69}}}, "structure": {"cell": {"a": 7.722}, "sites": [["Sc", "2a", 0, 0, 0], ["Fe", "8c", 0.25, 0.25, 0.25], ["P", "24g", 0, 0.1486, 0.3506]], "relaxed_in": "r²SCAN", "starting_structure": "a calculated one from the Alexandria database"}, "ground_state": {"method": "r²SCAN", "program": "dft", "energy_above_hull_meV_per_atom": 71, "magnetic_order": "none"}, "notes_on_the_results": {"notes": ["Among the atoms of Fe, Vzz lies along 4 different directions.", "By Löwdin's projections, Fe's d orbitals hold 7.12 electrons, and dxy + dx²−y² − (dxz + dyz)/2 − dz² is +0.02, with z along the axis of Vzz. These counts move charge from anions to cations, so they compare only between sites with like neighbours, and to about 0.03 electron. A positive imbalance makes Vzz more positive, but uneven p orbitals, which aren't counted, often outweigh it.", "At P, a coarser mesh of k-points may change the gradient by up to a quarter, or by 0.04 × 10²¹ V/m² where it is small."]}, "run_times": {"this_property": ["r²SCAN single point with electric field gradients (17 atoms, 864 k-points): 6 s on 16 vCPUs (AMD EPYC).", "r²SCAN single point with electric field gradients (17 atoms, 8×8×8 k-mesh): 11 s on 4 vCPUs (AMD EPYC).", "r²SCAN single point (17 atoms, 8×8×8 k-mesh): 23 s on 4 vCPUs (AMD EPYC).", "Together these used 3.9 vCPU-minutes."]}}